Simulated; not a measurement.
{"material": "amorphous Zn₆₉Ga₂₀Sn₁₁ oxide", "family": "amorphous oxide semiconductors", "design": {"base": "Zn", "second": "Sn", "second_percent": 11, "third": "Ga", "third_percent": 20, "fourth": null, "fourth_percent": 0}, "nominal_atomic_percent": {"Ga": 9.05, "O": 54.75, "Sn": 4.98, "Zn": 31.22}, "method": "One cell of this glass, which learned potentials quenched from the melt and DFT then relaxed. One cell's values scatter about the glass's. Springs kept the hot anions from pairing. So fast a quench leaves more disorder than a real glass has, and the composition may really crystallise or unmix. VASP then calculated the cells in r²SCAN+rVV10 at one k-point, without spin. A cell counts as relaxed if no force is over 0.15 eV/Å. A learned potential proposes how the ions follow a strain or a field, and directions in which it slides are pinned. That can leave one cell's modulus a fifth too high. The moduli are Voigt's averages, an upper bound. Neighbours are counted within 1.32 times the cation's usual distance to its three nearest anions, and their means are over the cations. The mean bond length averages each kind of bond's median. The formation energy is from the elements' crystals and molecules, whose runs had their own cutoff and k-meshes, with no correction. The electrons' responses are plain r²SCAN's. ε∞ is from our DFT code, by perturbation theory on a 3×3×3 mesh, with the cells as VASP had relaxed them. The ions' part of κ is VASP's, with Born charges from a finite field at one k-point. The spectrum is VASP's, of independent electrons on a 3×3×3 mesh, with the empty bands raised by HSE06's shift. Tauc's line is fitted where α is 30,000 to 200,000 per cm, and no gap is given where it ends well below the cells' lowest transitions. The index is at 633 nm, from our DFT code's ε∞, with that spectrum's dispersion.", "check_against_measurements": {"summary": "Against measurements on dense films and bulk glasses of oxides and oxynitrides, this method's mean error, and its root-mean-square error in a change, were: density 1% low and 5% (45 cases); Young's modulus 18% low and 21% (29 cases); index 1% high and 3% (34 cases); dielectric constant κ 3% low and 37% (76 cases); Tauc gap 13% low and 23% (31 cases, and 1 with no value). Over amorphous materials of all sorts, they were 1% high and 2% for 50 bond lengths, and 1% high and 13% for 53 coordination numbers. No formation energy or thermal conductivity was compared. Those cases had ε∞ from VASP's finite field at one k-point, so the index and κ with our DFT code's ε∞ haven't been compared with measurements.", "properties": {"density": {"bar": "met", "least_change_taken_as_resolved": "12%"}, "Young's modulus": {"bar": "missed, with an error in a change of 21% (23% among films), against a bar of 11% and 64% for predicting no change", "least_change_taken_as_resolved": "26%"}, "refractive index": {"bar": "missed, with an error in a change of 4.1% among films, against a bar of 3.5% and 19% for predicting no change", "least_change_taken_as_resolved": "7%"}, "dielectric constant κ": {"bar": "missed, with an error in a change of 37% (45% among films), against a bar of 15% and 90% for predicting no change", "least_change_taken_as_resolved": "57%"}, "mean bond length": {"bar": "missed, with an error in a change of 2.7% among films, against a bar of 2% and 22% for predicting no change", "least_change_taken_as_resolved": "4%"}, "mean coordination number": {"bar": "missed, with an error in a change of 13% (15% among films), against a bar of 10% and 69% for predicting no change", "least_change_taken_as_resolved": "17%"}}}, "atoms_in_the_cell": {"Ga": 8, "O": 53, "Sn": 5, "Zn": 31}, "density_g_per_cm3": 5.621, "youngs_modulus_gpa": 98.564, "mean_coordination": 4.477, "mean_bond_length_angstrom": 1.988, "formation_energy_ev_per_atom": -1.662, "static_dielectric_constant": 13.271, "refractive_index": 2.082, "bulk_modulus_gpa": 108.079, "shear_modulus_gpa": 36.559, "electronic_dielectric_constant": 4.103, "hse06_gap_between_levels_at_gamma_ev": 2.266, "failures": [], "structure_from_the_learned_potential": {"cubic_cell_side_angstrom": 10.65, "positions_angstrom": {"Ga": [[8.15, 8.197, 3.007], [8.973, 4.66, 9.626], [8.062, 1.048, 5.872], [5.329, 1.998, 4.997], [5.439, 4.99, 5.546], [2.956, 0.176, 5.177], [1.218, 9.074, 10.606], [0.865, 3.313, 8.395]], "O": [[1.656, 4.994, 8.621], [1.087, 10.453, 4.782], [7.985, 3.531, 2.819], [1.35, 2.735, 0.58], [1.663, 7.493, 4.284], [5.536, 1.547, 8.938], [9.302, 1.962, 4.977], [5.227, 3.674, 4.21], [8.345, 8.767, 8.498], [4.745, 6.657, 5.269], [6.453, 8.531, 3.528], [7.806, 6.274, 10.281], [6.078, 1.226, 3.536], [2.465, 2.304, 8.646], [0.172, 7.702, 9.911], [9.892, 5.417, 5.281], [4.004, 9.387, 1.98], [1.304, 9.39, 1.774], [6.13, 4.82, 1.404], [3.939, 3.303, 1.832], [3.058, 1.241, 3.59], [8.606, 8.911, 1.377], [2.576, 4.373, 5.021], [4.286, 9.584, 4.774], [7.249, 3.916, 9.2], [0.625, 3.43, 3.277], [8.638, 0.848, 10.131], [9.467, 0.153, 6.926], [9.602, 5.65, 8.176], [5.014, 6.835, 9.069], [5.299, 9.111, 7.357], [9.966, 3.032, 9.238], [3.3, 6.838, 1.327], [3.417, 0.832, 0.16], [10.555, 7.946, 6.771], [7.479, 7.406, 6.141], [7.189, 4.638, 5.868], [5.905, 9.209, 10.458], [4.194, 4.393, 10.011], [2.425, 7.045, 7.206], [9.48, 8.791, 4.278], [0.958, 2.802, 6.581], [9.678, 4.896, 0.666], [2.485, 10.052, 6.996], [3.987, 1.476, 6.14], [9.795, 0.844, 2.012], [6.517, 1.537, 0.976], [0.565, 10.611, 9.717], [2.835, 8.982, 9.71], [6.55, 1.894, 6.439], [8.666, 6.43, 3.088], [7.262, 10.033, 5.723], [4.57, 4.297, 7.08]], "Sn": [[3.204, 2.77, 10.536], [5.795, 8.42, 5.454], [8.804, 8.881, 6.42], [6.06, 2.982, 2.331], [0.649, 6.705, 8.23]], "Zn": [[5.333, 10.119, 3.082], [3.639, 5.544, 8.456], [10.4, 6.951, 4.222], [2.798, 6.271, 5.313], [8.092, 0.119, 1.188], [1.409, 8.778, 5.861], [9.446, 10.378, 8.857], [9.528, 2.359, 3.114], [8.297, 4.764, 4.261], [8.83, 7.877, 10.354], [2.993, 3.139, 6.615], [5.262, 0.302, 10.533], [0.586, 4.097, 5.128], [7.281, 2.104, 9.861], [6.065, 5.418, 9.981], [4.307, 8.211, 0.318], [2.691, 8.067, 2.689], [0.223, 1.154, 5.873], [10.642, 10.092, 3.101], [3.545, 8.487, 7.966], [8.447, 5.776, 6.709], [2.654, 3.127, 3.401], [8.021, 5.457, 1.526], [2.297, 0.283, 8.78], [2.776, 0.242, 1.945], [10.445, 1.569, 0.093], [6.421, 8.269, 8.863], [5.31, 0.4, 7.429], [4.199, 5.254, 1.332], [6.001, 3.228, 7.855], [0.382, 4.067, 1.523]]}}, "structure_relaxed_by_dft": {"cubic_cell_side_angstrom": 10.595, "positions_angstrom": {"Ga": [[8.096, 8.116, 2.975], [8.941, 4.507, 9.582], [8.033, 1.053, 5.808], [5.333, 1.984, 5.058], [5.36, 5.021, 5.465], [2.91, 0.186, 5.164], [1.197, 9.043, 10.569], [0.971, 3.271, 8.52]], "O": [[1.721, 4.987, 8.498], [1.038, 10.428, 4.732], [7.887, 3.474, 2.922], [1.459, 3.033, 0.053], [1.644, 7.47, 4.226], [5.158, 1.579, 9.184], [9.26, 2.027, 4.931], [5.194, 3.64, 4.211], [8.314, 8.713, 8.436], [4.714, 6.695, 5.233], [6.397, 8.466, 3.495], [7.898, 6.142, 10.332], [6.1, 1.194, 3.627], [2.576, 2.23, 8.459], [0.185, 7.621, 9.899], [9.858, 5.394, 5.286], [4.026, 9.421, 1.884], [1.29, 9.327, 1.801], [6.096, 4.76, 1.439], [3.936, 3.189, 1.772], [3.048, 1.263, 3.602], [8.614, 8.872, 1.378], [2.611, 4.388, 4.99], [4.181, 9.488, 4.699], [7.186, 3.859, 9.188], [0.676, 3.474, 3.199], [8.426, 0.873, 10.014], [9.429, 0.156, 6.858], [9.576, 5.602, 8.193], [5.046, 6.849, 9.045], [5.26, 9.203, 7.333], [9.869, 2.904, 9.004], [3.303, 6.778, 1.37], [3.156, 0.771, 0.197], [10.491, 7.877, 6.734], [7.409, 7.378, 6.122], [7.123, 4.631, 5.938], [5.949, 9.113, 10.465], [4.227, 4.443, 9.961], [2.433, 7.06, 7.144], [9.416, 8.739, 4.25], [0.974, 2.826, 6.579], [9.478, 4.254, 0.742], [2.411, 10.014, 6.953], [3.963, 1.462, 6.138], [9.774, 0.898, 1.901], [6.388, 1.418, 1.064], [0.496, 10.574, 9.69], [2.814, 8.888, 9.66], [6.534, 1.847, 6.555], [8.671, 6.354, 3.064], [7.237, 9.986, 5.624], [4.595, 4.307, 7.035]], "Sn": [[3.453, 2.656, 10.28], [5.754, 8.451, 5.435], [8.77, 8.841, 6.354], [6.004, 2.925, 2.361], [0.675, 6.671, 8.193]], "Zn": [[5.324, 10.09, 3.064], [3.685, 5.553, 8.39], [10.367, 6.886, 4.131], [2.771, 6.284, 5.283], [8.004, 0.093, 1.129], [1.358, 8.744, 5.797], [9.343, 10.382, 8.794], [9.518, 2.397, 3.034], [8.311, 4.668, 4.323], [8.781, 7.826, 10.292], [2.991, 3.151, 6.62], [5.007, 0.106, 0.146], [0.616, 4.07, 5.12], [6.962, 2.037, 9.824], [6.087, 5.419, 9.995], [4.327, 8.041, 0.263], [2.732, 8.073, 2.677], [0.241, 1.21, 5.869], [10.53, 10.059, 3.052], [3.518, 8.507, 7.893], [8.455, 5.818, 6.709], [2.7, 3.152, 3.402], [8.032, 5.267, 1.578], [2.21, 0.28, 8.74], [2.668, 0.267, 2.006], [10.258, 1.67, 0.023], [6.399, 8.325, 8.78], [5.117, 0.562, 7.566], [4.139, 5.153, 1.315], [6.364, 3.546, 7.528], [0.612, 4.026, 1.395]]}}, "run_times": ["r²SCAN response to a field in our DFT code, 4 runs (97 to 104 atoms): 28 to 40 s each on one H100."]}